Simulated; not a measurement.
{"formula": "Y6Sb3As2Te", "space_group": "C2/m", "property": "Bader charges", "method": {"name": "r²SCAN+rVV10, with Bader's analysis of the density", "program": "our DFT code", "known_error": "In our tests on over 100 crystals, our DFT code's and VASP's mean charges of an element differed by 0.01 e in the median, and by about 0.3 e at most, in perchlorates, where our DFT code's match a calculation with all the electrons."}, "notes": ["A Bader charge is not an oxidation state: in a salt it's usually smaller, and in an alloy it also counts how the atoms share the space.", "Our own script averages the atoms' charges, and gives any maximum of the density on a bond between two like atoms of a non-metal or metalloid to those atoms.", "Electrons between the atoms, as in an electride, count as an atom's unless the density has a maximum there.", "The values leave out spin–orbit coupling."], "values": {"mean_charges_e": {"Y": 1.76, "Sb": -1.76, "As": -1.91, "Te": -1.43}, "mean_basin_volumes_Å3": {"Y": 16.4, "Sb": 40.9, "As": 35.7, "Te": 39.5}}, "structure": {"cell": {"a": 18.634, "b": 4.271, "c": 8.574, "beta": 103.21}, "sites": [["Y", "4i", 0.1712, 0, 0.0748], ["Y", "4i", 0.1718, 0, 0.5988], ["Y", "4i", 0.4931, 0, 0.2394], ["Sb", "2a", 0, 0, 0], ["Sb", "4i", 0.3375, 0, 0.6672], ["As", "4i", 0.3323, 0, 0.1659], ["Te", "2c", 0, 0, 0.5]], "relaxed_in": "r²SCAN+rVV10", "starting_structure": "a calculated one from the Alexandria database"}, "ground_state": {"method": "r²SCAN+rVV10", "program": "our DFT code", "energy_above_hull_meV_per_atom": 25, "magnetic_order": "none"}, "run_times": {"this_property": ["Our DFT code, r²SCAN+rVV10 single point with Bader charges (12 atoms, 288 k-points): 21 s on 16 vCPUs (AMD EPYC)."]}}